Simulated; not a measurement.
{"formula": "Cu(O2)F3", "space_group": "P2/m", "property": "surface energy and band edges", "of": {"face": "(1 0 -2)", "termination": "half a plane of Cu, with OF at 0.86 Å beneath it as cut"}, "method": {"name": "r²SCAN+rVV10 on a slab, with HSE06 for the band edges that are marked so", "program": "dft", "known_error": "Magnets with a gap are untested, and on ten faces of other crystals ionisation energies were on average 0.8 eV too low in r²SCAN and 0.4 eV off in HSE06, and up to 1.7 and 1.1 too low."}, "notes": ["The slab was started in the crystal's magnetic order, and no other was tried at the face.", "The band edges are the crystal's own, and leave out the face's states in the gap.", "Layers, chains or molecules can stay where the learned potential left them, with forces under the limit, so the outer atoms' moves are unsure.", "The moments are sizes, for each element's outermost atoms, however deep those lie. Each is within a sphere whose radius is about 0.4 of its atom's shortest bond, so a change in that bond at the face changes the value by that alone.", "The cut leaves half of one plane on each side, and a face that ends in a whole plane can have very different values.", "The cut breaks 10.9 Cu–F (1.88 to 1.91 Å) bonds per nm², for the two new faces together.", "The slab's atoms weren't shaken in DFT, so any distortion that orders the orbitals at the face may have been missed. In our tests with a U on six faces whose ions have a choice of orbitals, shaking lowered two surface energies, by 12 and 23%.", "The slab is bare and stoichiometric. A learned potential (PET-OMat) chose its cut and starting positions, from which r²SCAN+rVV10 relaxed it, with its middle held. A reconstruction may have been missed.", "The remaining notes are on the crystal's structure and ground state.", "Without a U, the gap in r²SCAN+rVV10 of a compound with moments on an open d shell can be several times too narrow.", "r²SCAN+rVV10 can choose the wrong magnetic order, or give one to a crystal that really has none."], "caution": "Some of these results are doubtful; see the notes after them.", "structure": {"cell": {"a": 3.765, "b": 2.898, "c": 6.65, "beta": 96.1}, "sites": [["Cu", "1a", 0, 0, 0], ["O", "2m", 0.3454, 0, 0.5116], ["F", "1d", 0.5, 0, 0], ["F", "2n", 0.0374, 0.5, 0.1875]], "relaxed_in": "r²SCAN+rVV10", "starting_structure": "a calculated one from the Alexandria database", "slab": {"atoms": 144, "thickness_A": 15.7, "surface_cell": {"a": 9.93, "b": 11.59, "gamma": 73.0}}}, "values": {"surface_energy_J_per_m2": 0.41, "ionisation_energy_eV": 8.13, "electron_affinity_eV": 7.85, "ionisation_energy_hse06_eV": 8.96, "electron_affinity_hse06_eV": 8.08, "gap_at_face_eV": 0.18, "filled_surface_states_above_valence_top_eV": 0.11, "tensile_surface_stress_averaged_over_directions_N_per_m": 0.1, "outer_atoms_move_out_from_slab_middle_A": {"Cu": -0.83}, "moment_within_spheres_of_topmost_atoms_μB": {"Cu": 0.0, "O": 0.51}, "their_moment_within_spheres_in_the_crystal_μB": {"Cu": 1.09, "O": 0.51}}, "ground_state": {"method": "r²SCAN+rVV10", "program": "dft", "energy_above_hull_meV_per_atom": 26, "magnetic_order": "antiferromagnetic"}, "notes_on_the_results": {"notes": ["Relaxing forms new Cu–F bonds of 1.81 Å in place of severed ones.", "It moves F atoms by up to 1.8 Å, so the values are of a face that has rearranged, and may no longer end as it was cut.", "Relaxed in a learned potential, the crystal itself gains a little by distorting, which may have lowered this surface energy by up to 0.04 J/m².", "The remaining notes are on the crystal's structure and ground state.", "The crystal's relaxation began in space group P-1 with 6 atoms in the primitive cell, and ended within 0.03 Å of the higher symmetry of space group P2/m."]}, "run_times": {"this_property": ["The learned potential PET-OMat, first guess at the structure, which DFT may not use (12 atoms): 11 s on 4 vCPUs (AMD EPYC).", "The learned potential PET-OMat, screening and relaxations of candidate slabs, 3 runs (at most 96 atoms): from 3.2 min (1 face) to 10 min (13 faces) on 16 vCPUs (AMD EPYC), summing to 18 min.", "r²SCAN+rVV10 single point, 13 runs (spin-polarised): from 11 s (12 atoms, 6×6×6 k-mesh) to 16 min (120 atoms, 40 k-points, cell with vacuum) on 16 vCPUs (AMD EPYC), summing to 31 min.", "r²SCAN+rVV10 relaxation in a fixed cell, 7 runs (spin-polarised, cell with vacuum): from 26 s (36 atoms, 25 k-points, 2 steps) to 19 min (120 atoms, 20 k-points, 7 steps) on 16 vCPUs (AMD EPYC), summing to 52 min.", "r²SCAN+rVV10 single point with band energies, 4 runs (spin-polarised): from 8 s (12 atoms, 147 k-points, bands at 1 k-point) to 20 min (120 atoms, 40 k-points, bands at 17 k-points, cell with vacuum) on 16 vCPUs (AMD EPYC), summing to 28 min.", "r²SCAN+rVV10 single point with band energies (12 atoms, 63 k-points, bands at 1 k-point, spin-polarised): 14 s on 4 vCPUs (AMD EPYC).", "HSE06 single point with band energies, 2 runs (12 atoms, 63 k-points, bands at 9 k-points, spin-polarised): 29 to 35 s each on 16 vCPUs (AMD EPYC).", "PBEsol+U single point, 6 runs (12 atoms, 18 k-points, spin-polarised): 6 to 10 s each on 4 vCPUs (AMD EPYC), summing to 48 s.", "PBEsol+U search for the lowest filling of the orbitals (12 atoms, 18 k-points, spin-polarised, light settings): 60 s on 4 vCPUs (AMD EPYC).", "HSE06 single point with band energies (12 atoms, 63 k-points, bands at 8 k-points, spin-polarised): 41 s on 16 vCPUs (AMD EPYC).", "HSE06 single point, 2 runs (spin-polarised, cell with vacuum): 73 s (24 atoms, 16 k-points) and 9.3 min (96 atoms, 4 k-points) on 16 vCPUs (AMD EPYC).", "Together these used 38 vCPU-hours.", "These runs were for 3 cuts of its faces together."]}}